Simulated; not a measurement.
{"series": "Core levels of the products of the adsorption of fluorinating gases on dried amorphous SiO₂, with strained, exposed Si and 1.4 free OH per nm²", "what_changes": "the gas", "about": "These values are gathered from the members' own records, and the series may have further members that aren't given here. A pair of members is compared in the methods that have both. The methods disagree on it if two put it in opposite orders, each by more than any stated margin, and it's otherwise too close to tell if one is within that margin. Signs are counted likewise. A percentage is null where the mean size is within the margin. Agreement between methods doesn't show that they're right.", "quantities": [{"quantity": "F 1s binding energy from the clean face's vacuum level, in eV", "methods_and_checks": ["Plane-wave PAW DFT in VASP 6.6.1, as the difference of total energies with and without a core hole, corrected on a surface for the hole's periodic images. Each functional takes the same structure, which r²SCAN+rVV10 in our DFT code relaxed, mostly from a learned potential's proposal. Each element's binding energies are tied to one measured line, so the functionals' agreement on their size shows little, and it's their changes between members that test them. The runs have a frozen core, and on our test molecules r²SCAN's 2p shifts of Al, Si, P and S were on average 6 to 7% larger than all-electron PySCF's, by up to 0.6 eV, and some metals' were off by as large a share or more. A small shift whose initial- and final-state parts nearly cancel can be off by a larger one. A member with unlike atoms of an element gives the sort that its note names. Unless the quantity names an element, that atom can be of another element from one member to the next, as the one that binds comes first. Outside metals each face has its own zero, its vacuum level, so a change of binding energy between faces includes that of their potentials, and spectra wouldn't show it as it stands. Members can differ in their site and coverage, and their own records have the known errors."], "members": [{"member": "F2", "note": "1s of F, bonded to Si of the surface; the mean of 1 at 692.29 and 1 at 692.81 in r²SCAN; its sort is unchecked against measurements", "r²SCAN": 692.55, "HSE06": 692.53, "PBEsol": 692.5}, {"member": "NF3", "note": "1s of F, bonded to Si of the surface; the mean of 1 at 692.39 and 1 at 692.56 in r²SCAN; its sort is unchecked against measurements", "r²SCAN": 692.48, "HSE06": 692.44, "PBEsol": 692.41}, {"member": "ClF3", "note": "1s of F, bonded to Si of the surface; its sort is unchecked against measurements", "r²SCAN": 692.47, "HSE06": 692.43, "PBEsol": 692.43}, {"member": "XeF2", "note": "1s of F, bonded to Si of the surface; its sort is unchecked against measurements", "r²SCAN": 692.79, "HSE06": 692.75, "PBEsol": 692.74}], "agreement": {"margin": 0.1, "all methods": {"on_each_member's_sign": {"agree": 4, "disagree": 0}, "on_each_pair's_order": {"agree": 3, "disagree": 0, "too_close_to_tell": 3}}, "HSE06 against r²SCAN": {"on_each_member's_sign": {"agree": 4, "disagree": 0}, "on_each_pair's_order": {"agree": 3, "disagree": 0, "too_close_to_tell": 3}, "mean_difference": -0.035, "mean_absolute_difference_as_percent_of_the_mean_size": 0.0, "mean_absolute_difference_in_changes_between_members_as_percent_of_their_mean_size": 5.8}, "PBEsol against r²SCAN": {"on_each_member's_sign": {"agree": 4, "disagree": 0}, "on_each_pair's_order": {"agree": 3, "disagree": 0, "too_close_to_tell": 3}, "mean_difference": -0.0525, "mean_absolute_difference_as_percent_of_the_mean_size": 0.0, "mean_absolute_difference_in_changes_between_members_as_percent_of_their_mean_size": 8.7}}}, {"quantity": "shift of the named atom's line from the free molecule's, in eV", "methods_and_checks": ["Plane-wave PAW DFT in VASP 6.6.1, as the difference of total energies with and without a core hole, corrected on a surface for the hole's periodic images. Each functional takes the same structure, which r²SCAN+rVV10 in our DFT code relaxed, mostly from a learned potential's proposal. Each element's binding energies are tied to one measured line, so the functionals' agreement on their size shows little, and it's their changes between members that test them. The runs have a frozen core, and on our test molecules r²SCAN's 2p shifts of Al, Si, P and S were on average 6 to 7% larger than all-electron PySCF's, by up to 0.6 eV, and some metals' were off by as large a share or more. A small shift whose initial- and final-state parts nearly cancel can be off by a larger one. A member with unlike atoms of an element gives the sort that its note names. Unless the quantity names an element, that atom can be of another element from one member to the next, as the one that binds comes first. Outside metals each face has its own zero, its vacuum level, so a change of binding energy between faces includes that of their potentials, and spectra wouldn't show it as it stands. Members can differ in their site and coverage, and their own records have the known errors."], "members": [{"member": "F2", "note": "1s of F, bonded to Si of the surface; the mean of 1 at -4.46 and 1 at -3.93 in r²SCAN; counted from free F2's F bonded to F; its sort is unchecked against measurements", "r²SCAN": -4.2, "HSE06": -4.21, "PBEsol": -4.34}, {"member": "NF3", "note": "1s of F, bonded to Si of the surface; the mean of 1 at -2.40 and 1 at -2.23 in r²SCAN; counted from free NF3's F bonded to N; its sort is unchecked against measurements", "r²SCAN": -2.32, "HSE06": -2.41, "PBEsol": -2.36}, {"member": "ClF3", "note": "2p3/2 of Cl in ClF, bonded to F, and to O of the surface; counted from free ClF3's Cl bonded to 3 F; its own record has a doubt; its sort is unchecked against measurements. Its energy was slow to settle, probably as electrons drifted into a level that the hole pulls down, so every functional's value may include some or all of that transfer. Its values, but for PBEsol's, are from a second start, which stops sooner, with less transfer of electrons, and where a transfer is real the first may be the better.", "HSE06": -1.89, "PBEsol": -2.33}, {"member": "XeF2", "note": "3d5/2 of Xe in FXe, bonded to F, and to O of the surface; counted from free XeF2's Xe bonded to 2 F; its own record has a doubt; its sort is unchecked against measurements. Its energy was slow to settle, probably as electrons drifted into a level that the hole pulls down, so every functional's value may include some or all of that transfer.", "r²SCAN": -1.27, "HSE06": -1.22, "PBEsol": -1.3}]}, {"quantity": "shift from the substrate's own line, of a surface atom that the species has changed, in eV", "methods_and_checks": ["Plane-wave PAW DFT in VASP 6.6.1, as the difference of total energies with and without a core hole, corrected on a surface for the hole's periodic images. Each functional takes the same structure, which r²SCAN+rVV10 in our DFT code relaxed, mostly from a learned potential's proposal. Each element's binding energies are tied to one measured line, so the functionals' agreement on their size shows little, and it's their changes between members that test them. The runs have a frozen core, and on our test molecules r²SCAN's 2p shifts of Al, Si, P and S were on average 6 to 7% larger than all-electron PySCF's, by up to 0.6 eV, and some metals' were off by as large a share or more. A small shift whose initial- and final-state parts nearly cancel can be off by a larger one. A member with unlike atoms of an element gives the sort that its note names. Unless the quantity names an element, that atom can be of another element from one member to the next, as the one that binds comes first. Outside metals each face has its own zero, its vacuum level, so a change of binding energy between faces includes that of their potentials, and spectra wouldn't show it as it stands. Members can differ in their site and coverage, and their own records have the known errors."], "members": [{"member": "F2", "note": "2p3/2 of surface Si bonded to 3 O, and to F of the species; the mean of 1 at 0.41 and 1 at 0.74 in r²SCAN; its sort is unchecked against measurements", "r²SCAN": 0.58, "HSE06": 0.62, "PBEsol": 0.56}, {"member": "NF3", "note": "2p3/2 of surface Si bonded to 3 O, and to F of the species; the mean of 1 at 0.34 and 1 at 0.67 in r²SCAN; its sort is unchecked against measurements", "r²SCAN": 0.5, "HSE06": 0.54, "PBEsol": 0.49}, {"member": "ClF3", "note": "2p3/2 of surface Si bonded to 3 O, and to F of the species; its sort is unchecked against measurements", "r²SCAN": 0.66, "HSE06": 0.71, "PBEsol": 0.61}, {"member": "XeF2", "note": "2p3/2 of surface Si bonded to 3 O, and to F of the species; its sort is unchecked against measurements", "r²SCAN": 0.56, "HSE06": 0.58, "PBEsol": 0.54}], "agreement": {"margin": 0.1, "all methods": {"on_each_member's_sign": {"agree": 4, "disagree": 0}, "on_each_pair's_order": {"agree": 1, "disagree": 0, "too_close_to_tell": 5}}, "HSE06 against r²SCAN": {"on_each_member's_sign": {"agree": 4, "disagree": 0}, "on_each_pair's_order": {"agree": 1, "disagree": 0, "too_close_to_tell": 5}, "mean_difference": 0.0375, "mean_absolute_difference_as_percent_of_the_mean_size": 6.5, "mean_absolute_difference_in_changes_between_members_as_percent_of_their_mean_size": null}, "PBEsol against r²SCAN": {"on_each_member's_sign": {"agree": 4, "disagree": 0}, "on_each_pair's_order": {"agree": 1, "disagree": 0, "too_close_to_tell": 5}, "mean_difference": -0.025, "mean_absolute_difference_as_percent_of_the_mean_size": 4.3, "mean_absolute_difference_in_changes_between_members_as_percent_of_their_mean_size": null}}}]}